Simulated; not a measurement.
{"formula": "Ba2MgAu", "space_group": "Amm2", "property": "Bader charges", "method": {"name": "r²SCAN, with Bader's analysis of the density", "program": "our DFT code", "known_error": "In our tests on over 100 crystals, our DFT code's and VASP's mean charges of an element differed by 0.01 e in the median, and by about 0.3 e at most, in perchlorates, where our DFT code's match a calculation with all the electrons."}, "notes": ["Sites are numbered by element in the order of the structure's list, and are given only where an element's atoms differ by 0.05 e or more.", "A Bader charge is not an oxidation state: in a salt it's usually smaller, and in an alloy it also counts how the atoms share the space.", "Our own script averages the atoms' charges, and gives any maximum of the density on a bond between two like atoms of a non-metal or metalloid to those atoms.", "Electrons between the atoms, as in an electride, count as an atom's unless the density has a maximum there.", "The values leave out spin–orbit coupling."], "caution": "The crystal's structure or ground state is in some doubt; see the notes after the results.", "values": {"mean_charges_e": {"Ba": 1.0, "Mg": 0.12, "Au": -2.11}, "charges_of_unlike_sites_e": {"Ba1": 1.02, "Ba2": 0.97}, "mean_basin_volumes_Å3": {"Ba": 36.9, "Mg": 29.6, "Au": 50.8}}, "structure": {"cell": {"a": 4.835, "b": 5.009, "c": 12.724}, "sites": [["Ba", "2a", 0, 0, 0], ["Ba", "2b", 0.5, 0, 0.2863], ["Mg", "2a", 0, 0, 0.6962], ["Au", "2b", 0.5, 0, 0.5881]], "relaxed_in": "r²SCAN", "starting_structure": "a calculated one from the Alexandria database"}, "ground_state": {"method": "r²SCAN", "program": "our DFT code", "energy_above_hull_meV_per_atom": 68, "magnetic_order": "none"}, "notes_on_the_results": {"notes": ["The remaining notes are on the crystal's structure and ground state.", "Another structure of this formula, one from Alexandria in space group R3m, lies 25 meV per atom below the crystal."]}, "run_times": {"this_property": ["Our DFT code, r²SCAN single point with Bader charges (4 atoms, 1,440 k-points): 27 s on 4 vCPUs (AMD EPYC)."]}}